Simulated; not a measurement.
{"formula": "CsFe3(SeO3)2F6", "space_group": "P-3m1", "property": "surface energy and band edges", "of": {"face": "(1 0 -1 2)", "termination": "F, with O at 0.71 Å beneath it as cut"}, "method": {"name": "r²SCAN+U (U = 2.5 eV on Fe) on a slab, with HSE06 for the band edges that are marked so", "program": "dft", "known_error": "Magnets with a gap are untested, and on ten faces of other crystals ionisation energies were on average 0.8 eV too low in r²SCAN and 0.4 eV off in HSE06, and up to 1.7 and 1.1 too low. No slab in those tests had a U."}, "notes": ["The slab was started in the crystal's magnetic order, and no other was tried at the face.", "The band edges are the crystal's own, and leave out the face's states in the gap.", "The moments are sizes, for each element's outermost atoms, however deep those lie. Each is within a sphere whose radius is about 0.4 of its atom's shortest bond, so a change in that bond at the face changes the value by that alone.", "The cut isn't flat, but goes round some atoms.", "The cut breaks 5.1 Cs–O (3.34 Å), 2.6 Fe–F (2.01 Å) and 2.6 Fe–O (1.96 Å) bonds per nm², for the two new faces together.", "With a U, the d or f electrons at a face may have several states, and no other was sought.", "The slab is bare and stoichiometric. A learned potential (PET-OMat) chose its cut and starting positions, from which r²SCAN+U relaxed it, with its middle held. A reconstruction may have been missed.", "The remaining notes are on the crystal's structure and ground state.", "In our tests on oxides, the gap in r²SCAN with a U missed measured ones by 0.5 eV on average, and was about as often too wide as too narrow.", "r²SCAN+U can choose the wrong magnetic order, or give one to a crystal that really has none."], "caution": "The crystal's structure or ground state is in some doubt; see the notes after the results.", "structure": {"cell": {"a": 5.48, "c": 10.598}, "sites": [["Cs", "1a", 0, 0, 0], ["Fe", "1b", 0, 0, 0.5], ["Fe", "2d", "1/3", "2/3", 0.2775], ["Se", "2d", "1/3", "2/3", 0.7436], ["O", "6i", 0.4917, 0.5083, 0.8202], ["F", "6i", 0.1667, 0.8333, 0.3947]], "relaxed_in": "r²SCAN+U (U = 2.5 eV on Fe)", "starting_structure": "a calculated one from the Open Quantum Materials Database", "slab": {"atoms": 90, "thickness_A": 17.7, "surface_cell": {"a": 5.48, "b": 14.23, "gamma": 90.0}}}, "values": {"surface_energy_J_per_m2": 0.52, "ionisation_energy_eV": 7.94, "electron_affinity_eV": 5.33, "ionisation_energy_hse06_eV": 8.74, "electron_affinity_hse06_eV": 5.01, "gap_at_face_eV": 1.7, "filled_surface_states_above_valence_top_eV": 0.79, "empty_surface_states_below_conduction_bottom_eV": 0.13, "tensile_surface_stress_averaged_over_directions_N_per_m": 0.5, "outer_atoms_move_out_from_slab_middle_A": {"F": -0.04}, "moment_within_spheres_of_topmost_atoms_μB": {"Fe": 3.94}, "their_moment_within_spheres_in_the_crystal_μB": {"Fe": 4.02}}, "ground_state": {"method": "r²SCAN+U", "program": "dft", "energy_above_hull_meV_per_atom": 0, "magnetic_order": "ferrimagnetic", "kind_of_order_is_decided_in_this_method": false}, "notes_on_the_results": {"notes": ["Another cut of this face gives 0.61 J/m².", "The remaining notes are on the crystal's structure and ground state.", "The magnetic order is undecided, since the lowest states are too close to rank with confidence."]}, "run_times": {"this_property": ["The learned potential PET-OMat, first guess at the structure, which DFT may not use (18 atoms): 10 s on 4 vCPUs (AMD EPYC).", "The learned potential PET-OMat, screening and relaxations of candidate slabs, 5 runs: from 87 s (at most 96 atoms, 1 face) to 5.4 min (at most 96 atoms, 12 faces) on 16 vCPUs, summing to 15 min.", "r²SCAN+U relaxation in a fixed cell, 8 runs (spin-polarised, cell with vacuum): from 56 s (36 atoms, 6 k-points, 5 steps) to 7.8 min (144 atoms, 4 k-points, 8 steps) on 16 vCPUs (Intel Xeon), summing to 29 min.", "r²SCAN+U single point, 17 runs (spin-polarised): from 14 s (36 atoms, 36 k-points) to 17 min (108 atoms, 8 k-points, cell with vacuum) on 16 vCPUs, summing to 66 min.", "r²SCAN+U single point, 3 runs (18 atoms, spin-polarised): from 66 s (56 k-points) to 94 s (120 k-points) on 4 vCPUs (Intel Xeon), summing to 3.8 min.", "r²SCAN+U single point, 2 runs (108 atoms, 40 k-points, spin-polarised, cell with vacuum): 20 to 44 min each on 32 vCPUs (Intel Xeon).", "r²SCAN+U single point with band energies, 4 runs (spin-polarised, cell with vacuum): from 2.6 min (72 atoms, 12 k-points, bands at 18 k-points) to 15 min (144 atoms, 6 k-points, bands at 14 k-points) on 16 vCPUs (Intel Xeon), summing to 28 min.", "r²SCAN+U single point with band energies (18 atoms, 36 k-points, bands at 1 k-point, spin-polarised): 26 s on 4 vCPUs (Intel Xeon).", "HSE06 single point with band energies (18 atoms, 36 k-points, bands at 2 k-points, spin-polarised): 2.3 min on 16 vCPUs (Intel Xeon).", "HSE06 single point, 4 runs (spin-polarised, cell with vacuum): from 2.6 min (36 atoms, 6 k-points) to 24 min (90 atoms, 4 k-points) on 16 vCPUs (Intel Xeon), summing to 46 min.", "Together these used 84 vCPU-hours.", "These runs were for 6 cuts of its faces together."]}}